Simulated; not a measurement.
{"step": "Cu(P(CH3)3)(Cp)* → Cu(cyclo[CCHCHCHCH])(P(CH3)3)* + H*", "covered_by": "CH3*, 12 in the cell, or 6.6 a nm²", "abbreviations": {"Cp": "cyclopentadienyl, C5H5"}, "face": "θ-CuAl₂(001)", "about": "Part of a network of reactions for the thermal atomic layer deposition of CuAl2 on itself. The slab was cut from the crystal at rev-vdW-DF2's lattice (a = 6.044, c = 4.870 Å), and is 7.1 Å thick, with its lowest 55% of atoms held and Al outermost. In rev-vdW-DF2 it had the lowest surface energy of 29 endings of 9 low-index faces that aren't polar, each in its smallest cell, at chemical potentials midway between those of the film's equilibria with its two neighbouring solids. In rev-vdW-DF2's tests of this slab with Cl, CO and an adatom, a finer k-mesh than the energies' moved an energy of adsorption by up to 0.07 eV (5.8%), a wider cell (where the site was the same) by 0.02 eV (1.8%), and more held layers by 0.10 eV (8.0%), where the percentages are of those energies' mean size. The film is taken to be this form of the crystal, though it may grow in another, or be amorphous.", "method": "Plane-wave PAW DFT in our DFT code. rev-vdW-DF2 made the structures and vibrations, from starts that learned potentials proposed, and r²SCAN+rVV10, optB88-vdW and RPBE are single points on those structures. optB88-vdW is close kin to rev-vdW-DF2, so their agreement shows little. RPBE has no dispersion, so it binds large fragments too weakly, to the slab and to each other. A star marks what is adsorbed. Energies are electronic, with no zero-point energy unless they say so. PET-MAD ran with D3 dispersion. The slab is Al80Cu30, with its lowest 60 atoms held, in a cell of 1.83 nm² by 27.5 Å, with a dipole correction. Its k-mesh is 2×2 shifted for structures and 3×3 for energies, which are extrapolated from a Gaussian smearing of 0.2 eV. Each energy had a search for lower electronic states. rev-vdW-DF2's also tested for a magnet, and the other methods have spin only where it found one. In a bond or a structure the slab's atoms are marked (s) and the layer's (l), and z is from the slab's highest atom under the layer alone. Atoms count as bonded within 1.22 times the sum of their covalent radii plus 0.1 Å, and hollows of different stacking aren't told apart. Wavenumbers are with the slab held still, so by the reduced mass the stretch of a bond to one of its atoms is too low, by up to about half where that atom is much the lighter. The layer is held still too, so the stretch of a heavy atom's bond to one of its light atoms can be several times too low. The layer's copies are spectators, and whatever the equation names is added to them. Every structure has that same count, which stay whole on the slab but are arranged anew, and its energy is taken against the layer alone, as its own search arranged it, which needn't be the lowest way. What is added can squeeze the spectators into the rest of a small cell, which can cost more than on a wide face at this coverage. Only a metal atom that is added, bare or in a complex, may bond to spectators, and not if one of its ligands is their like. Any other bond to one counts as another species, and so as another step. Whether such a layer would form, or last at a process's temperature, isn't tested here. Each reactant and product is at its lowest found, in a cell of its own with the whole layer. But Cu(P(CH3)3)(Cp)* was sought by landing the free molecule, so a lower form may lie behind a barrier. A path may pass through such a form, and the values still count from the given one.", "the_layer_alone_in_rev-vdW-DF2": {"copies_by_their_bonds": {"C to 1 Al": 12}, "it_rebuilds_the_face": "It moves atoms of the slab by up to about 1.0 Å."}, "search": "The learned potential PET-MAD began 18 scans and 40 guesses with the bonds half made, tried tops in 64 further arrangements of the spectators, and refined the lowest. DFT tried 3 of its lowest paths, and a lower one may exist. Moves between sites, of the spectators too, are taken to be faster than the step.", "known_errors": ["Against 15 barriers of small molecules on Ru, Rh, Ir and NiAl, derived from measurements (three are those of functionals that match molecular beams, one of them RPBE), the mean absolute error was 0.41 eV (46% of the mean size) in rev-vdW-DF2, 0.50 (55%) in r²SCAN+rVV10, 0.35 (39%) in optB88-vdW and 0.16 (18%) in RPBE. On average rev-vdW-DF2 put the 7 from the gas 0.56 eV (77%) too low, the 5 splittings on the surface 0.29 eV (31%) too low and the 3 recombinations 0.28 eV (22%) too high. In rev-vdW-DF2, 29 differences between them of over 0.2 eV (0.87 on average) were 58% off, and 86% had the right sign. So rev-vdW-DF2 missed our pass mark (0.2 eV and 25%, with differences under 50% off and 85% right in sign). RPBE met it. Trends between faces are barely tested. No measured case had a halogen, a precursor or a large ligand, or was on Mo or a silicide.", "In all 26 whole reactions that were checked against tabulated enthalpies (of metal halides, carbonyls and RuO₄), all four methods put the way from the gaseous precursor to the film too far uphill, by a mean 1.6 to 1.9 eV a molecule (47% to 57% of the mean size). Their spread doesn't show this error, and how it's shared among the steps is unknown.", "That check is of clean faces. Among spectators only two values were checked, water's binding among O on Ru and CO's barrier to burning among O on Rh (with 0.44 of a layer, against the measured 0.5), and the mean absolute error was 0.18 eV (20% of the mean size) in rev-vdW-DF2, 0.33 (37%) in r²SCAN+rVV10, 0.18 (21%) in optB88-vdW and 0.27 (30%) in RPBE. These are too few for a pass.", "A lower arrangement may exist. A fragment that is no step's reactant has seldom had such a start.", "Of 161 random states and tops on covered faces, a search twice as long from another seed found one lower by over 0.1 eV for 29 (18%), by 1.12 eV at most, and only a higher one for 25. It found one for 1 of the 2 that had none.", "In 14 random cases with no spin in the narrower cells, VASP's r²SCAN+rVV10 gave the saddles' heights over their two ends within 0.008 eV of this program's on average (1.0% of their mean size), and 0.04 eV at worst."], "outcome": "The top is a saddle that was converged on DFT's forces, with a negative curvature along its mode. DFT relaxations from its two sides gave the structures before and after it. Those could stop at 0.05 eV/Å, so either may be a shelf and no true minimum.", "top_above_the_reactants_eV": {"covered": {"rev-vdW-DF2": 1.07, "r²SCAN+rVV10": 1.06, "optB88-vdW": 1.17, "RPBE": 2.67, "range": "1.61 eV, 108% of their mean size (0.11 eV without RPBE)"}, "clean": {"rev-vdW-DF2": 1.05, "r²SCAN+rVV10": 0.99, "optB88-vdW": 1.09, "RPBE": 0.98}}, "top_above_the_free_molecule_eV": {"covered": {"rev-vdW-DF2": 0.46, "r²SCAN+rVV10": 0.59, "optB88-vdW": 0.29, "RPBE": 2.98, "range": "2.69 eV, 249% of their mean size (0.30 eV without RPBE)", "signs": "agree"}, "clean": {"rev-vdW-DF2": -0.72, "r²SCAN+rVV10": -0.79, "optB88-vdW": -0.85, "RPBE": 0.52}}, "rise_of_the_top_from_the_clean_face_eV": {"rev-vdW-DF2": 1.17, "r²SCAN+rVV10": 1.38, "optB88-vdW": 1.14, "RPBE": 2.46, "range": "1.32 eV, 86% of their mean size (0.24 eV without RPBE)", "signs": "agree"}, "entrance": "PET-MAD pressed the molecule through the layer onto the slab and lifted it off in several ways, and DFT relaxed only the highest point of the lowest one or two, with the height of its centre held and springs that keep its bonds from stretching far, which can raise it. A point whose layer then moved by over 0.8 Å is passed over, so the easiest way in may be lower. It lay 4.5 Å from the slab, and at -0.37 eV against the free molecule in rev-vdW-DF2. So no clear barrier over the gas was seen, but the potential may hide one further in. The layer moved by up to 0.4 Å in that relaxation, so a point further in may lie higher.", "rates": {"about": "By transition-state theory, at kT/h over the highest in free energy of the top and the two sides, with no tunnelling, diffusion or count of equivalent paths. Where two fragments meet, a constant is per site, and is to be multiplied by both coverages. The adsorbate's atoms vibrate harmonically on a rigid slab, with imaginary modes and those under 50 cm⁻¹ raised to that, which understates the entropy of what is loosely bound. They leave out the layer's own vibrations and the entropy of its arrangements. The products apart have no energy here, so no rise to them is counted.", "°C": [200, 300, 400], "forward": {"rev-vdW-DF2_zero_point_change_to_the_top_eV": -0.2, "rev-vdW-DF2_prefactor_over_the_top_at_300_°C_per_s": "1.9e+11", "log10_rate_constant_per_s": {"rev-vdW-DF2": [1.9, 3.6, 4.8], "r²SCAN+rVV10": [2.1, 3.7, 4.9], "optB88-vdW": [0.8, 2.7, 4.0], "RPBE": [-15.2, -10.5, -7.2], "range": [17.3, 14.2, 12.1], "range_without_RPBE": [1.3, 1.0, 0.9]}}, "from_the_gas": {"about": "Of an ideal gas that is trapped at every collision, and then either leaves or takes this step, on 15 sites a nm². It assumes a free way to where the path begins, which may be a ready hole in the layer, so the real chance may be orders of magnitude lower.", "collisions_per_site_and_s_at_10_Pa": [5600.0, 5100.0, 4700.0], "log10_chance_per_collision_if_the_way_in_is_free": {"rev-vdW-DF2": [-9.6, -8.9, -8.3], "r²SCAN+rVV10": [-11.0, -10.0, -9.3], "optB88-vdW": [-7.8, -7.4, -7.1], "RPBE": [-36.4, -31.0, -27.2], "range": [28.6, 23.6, 20.1], "range_without_RPBE": [3.2, 2.6, 2.2]}}}, "in_rev-vdW-DF2": {"apart": {"Cu(P(CH3)3)(Cp)*": "it lies clear of the slab"}, "along_the_path": {"before": {"eV_against_the_top_on_the_structures_mesh": -0.9, "parting_C15–H16_Å": 1.11, "bonded": "Cu to 3 Al; C to 1 Al"}, "top": {"eV_against_the_top_on_the_structures_mesh": 0.0, "parting_C15–H16_Å": 1.71, "bonded": "Cu to 3 Al; C to 1 Al; H to 1 Al and 1 Cu"}, "after": {"eV_against_the_top_on_the_structures_mesh": -0.3, "parting_C15–H16_Å": 2.51, "bonded": "Cu to 3 Al; C to 1 Al; H to 1 Al and 1 Cu"}}, "at_the_top": {"bonds_to_the_slab_Å": {"Cu1–Al(s)": [2.5, 2.5, 2.64], "C15–Al(s)": [2.04], "H16–Cu(s)": [1.75], "H16–Al(s)": [1.88]}, "own_bonds_Å": {"Cu1–P6": 2.27, "C2–P6": 1.83, "P6–C7": 1.83, "P6–C11": 1.83, "Cu1–C15": 2.16, "C15–C17": 1.47, "C17–C19": 1.4, "C19–C21": 1.42, "C15–C23": 1.44, "C21–C23": 1.4}, "bader_charge_e": -1.29, "bader_charges_e": {"Cu1": -0.37, "C2": -0.54, "P6": 1.56, "C7": -0.53, "C11": -0.54, "C15": -0.71, "C17": -0.16, "C19": -0.06, "C21": -0.06, "C23": -0.07}, "work_function_eV": {"the_layer_alone": 4.49, "with_it": 4.04}, "wavenumbers_cm-1": "891i 58 67 77 86 92 97 111 139 155 162 165 184 188 198 208 213 219 259 265 306 332 544 596 606 652 677 711 717 722 776 812 815 826 829 830 867 936 940 941 978 1033 1043 1066 1103 1139 1262 1265 1268 1287 1312 1392 1397 1403 1410 1410 1413 1428 1429 2941 2946 2948 3024 3028 3031 3039 3047 3053 3064 3094 3110 3143", "to_the_nearest_spectators_Å": ["H14–H(l) 2.13", "H24–H(l) 2.18", "H13–H(l) 2.25"], "structure_Å": "Cu1 0.00 0.00 1.48; C2 -0.56 1.22 4.68; H3 -1.32 0.44 4.75; H4 -0.12 1.43 5.67; H5 -1.02 2.14 4.29; P6 0.75 0.66 3.52; C7 1.53 -0.72 4.44; H8 0.80 -1.54 4.55; H9 2.40 -1.10 3.89; H10 1.85 -0.37 5.44; C11 2.00 1.98 3.69; H12 2.29 2.09 4.74; H13 1.58 2.93 3.33; H14 2.89 1.75 3.10; C15 -1.86 -1.08 1.62; H16 -2.47 -1.87 0.23; C17 -0.95 -2.13 2.10; H18 -0.18 -2.64 1.51; C19 -1.33 -2.49 3.39; H20 -0.87 -3.27 4.00; C21 -2.44 -1.69 3.77; H22 -2.97 -1.75 4.73; C23 -2.77 -0.84 2.71; H24 -3.57 -0.11 2.71; Al(s) 0.71 1.83 -0.29; Al(s) -1.84 -0.15 -0.20; Al(s) 0.89 -1.07 -0.60; Cu(s) -2.92 -2.14 -1.45; H(l) 3.24 0.24 1.64; H(l) -4.61 1.78 2.44; H(l) 1.55 5.02 2.50"}}, "notes": ["Cu(P(CH3)3)(Cp)* is bound differently on the clean face (Cu to 3 Al; C to 1 Al), so the two faces' values are of unlike states.", "In RPBE the reactant lies above the free molecule at this structure, so barriers and rates from that state mean little there."], "doubts": ["Some of these results are doubtful; see the notes after them."], "notes_on_the_results": {"doubts": ["Cu(P(CH3)3)(Cp)*, with the layer, moves an atom of the slab by about 0.94 Å, so it doesn't simply lie on the face as that was cut."]}, "run_times": ["a search for a fragment's layers with the learned potential PET-MAD (210 atoms): 7,570 s on 16 vCPUs (AMD EPYC).", "anneals by molecular dynamics, and relaxations with a learned potential, and not DFT (158 atoms): 122 s on one shared H100.", "relaxations with a learned potential, and not DFT (158 atoms): 2 s on one shared H100.", "rev-vdW-DF2 relaxation of a slab in our DFT code, 5 runs (158 atoms): 100 to 380 s each on 16 vCPUs (AMD EPYC, Intel Xeon).", "rev-vdW-DF2 single point on a slab in our DFT code, with a search for lower electronic states, 4 runs (158 to 182 atoms): 170 to 281 s each on 16 vCPUs (AMD EPYC, Intel Xeon).", "a search for a fragment's poses with the learned potential PET-MAD (134 atoms): 1,659 s on 16 vCPUs (Intel Xeon).", "a search for a step's saddles with the learned potential PET-MAD, 2 runs (134 to 182 atoms): 1,511 to 5,071 s each on 16 vCPUs (Intel Xeon).", "a search for a fragment's poses among spectators with the learned potential PET-MAD (182 atoms): 5,934 s on 16 vCPUs (Intel Xeon).", "rev-vdW-DF2 search for a saddle and its ends in our DFT code, with the learned potential PET-MAD choosing the steps (182 atoms): 2,829 s on 16 vCPUs (Intel Xeon).", "r²SCAN+rVV10 single point on a slab in our DFT code, with a search for lower electronic states, 2 runs (158 to 182 atoms): 196 to 369 s each on 16 vCPUs (AMD EPYC, Intel Xeon).", "optB88-vdW single point on a slab in our DFT code, with a search for lower electronic states, 2 runs (158 to 182 atoms): 72 to 90 s each on 16 vCPUs (AMD EPYC).", "RPBE single point on a slab in our DFT code, with a search for lower electronic states, 2 runs (158 to 182 atoms): 103 to 109 s each on 16 vCPUs (Intel Xeon).", "rev-vdW-DF2 force constants of an adsorbate by finite differences in our DFT code, 4 runs (182 atoms): 863 to 1,405 s each on 16 vCPUs (AMD EPYC, Intel Xeon)."]}